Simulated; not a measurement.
{"material": "amorphous Sn₁₅Se₈₅", "nominal_atomic_percent": {"Se": 85.0, "Sn": 15.0}, "how_its_cells_were_made": "A learned potential (a NEP) cooled 6 melts of about 100 atoms (starting temperature 1200 K) at 0.7 K/ps, under 0.3 GPa, and another, PET-MAD, annealed them. VASP, in r²SCAN+rVV10 without spin, then relaxed each glass's atoms and volume at 0 K. The melts were cooled under a load, which was chosen to bring six trial glasses near their measured densities. So fast a quench leaves more disorder than a real glass has, and the composition may really crystallise or unmix.", "cell": "Number 5 of 6. One cell's values scatter about the glass's.", "atoms_in_the_cell": {"Se": 85, "Sn": 15}, "structure": {"method": "A learned potential's quench, last relaxed in r²SCAN+rVV10 by our DFT code.", "cubic_cell_side_angstrom": 14.67, "positions_angstrom": {"Se": [[12.4, 2.61, 9.68], [1.51, 12.92, 2.25], [2.48, 6.23, 0.39], [12.35, 14.49, 12.69], [11.93, 12.36, 1.44], [9.19, 0.94, 5.26], [5.91, 5.01, 8.62], [14.35, 4.96, 14.44], [3.33, 12.56, 8.44], [9.85, 9.79, 14.22], [4.43, 7.45, 0.9], [8.95, 3.47, 7.91], [6.79, 14.23, 0.73], [9.37, 8.8, 8.25], [1.37, 14.15, 13.33], [10.5, 14.21, 1.06], [5.76, 8.74, 7.16], [6.87, 11.99, 8.64], [0.74, 0.29, 9.24], [14.24, 10.48, 2.46], [1.99, 6.9, 12.2], [1.99, 5.68, 2.73], [6.48, 0.69, 2.81], [11.93, 5.98, 8.42], [2.94, 9.51, 4.23], [3.59, 8.59, 12.31], [3.73, 1.5, 10.31], [9.58, 5.94, 13.21], [10.29, 13.64, 4.86], [5.58, 13.92, 11.94], [6.29, 10.33, 12.91], [11.3, 3.91, 11.3], [4.74, 6.48, 4.51], [1.07, 1.53, 12.33], [12.89, 7.13, 11.95], [4.4, 13.58, 5.43], [13.57, 1.14, 1.18], [0.87, 12.27, 6.36], [7.28, 12.44, 12.48], [0.04, 4.5, 2.1], [6.38, 13.48, 4.22], [13.4, 13.98, 8.55], [2.93, 3.25, 6.63], [12.86, 9.8, 6.67], [6.91, 3.95, 11.67], [14.03, 9.04, 11.2], [7.2, 8.92, 11.26], [10.47, 1.83, 7.15], [13.54, 12.69, 5.2], [9.69, 6.8, 5.09], [12.79, 7.21, 1.33], [14.06, 12.97, 12.65], [8.56, 12.84, 1.3], [7.81, 7.06, 14.29], [8.92, 10.11, 4.36], [10.25, 7.16, 9.66], [4.65, 11.53, 1.24], [0.7, 9.62, 0.62], [1.79, 13.06, 10.12], [9.2, 11.8, 5.97], [8.52, 6.99, 1.87], [7.31, 3.92, 4.52], [6.37, 0.92, 7.59], [6.61, 9.82, 4.02], [13.81, 6.34, 5.01], [10.43, 4.54, 5.18], [13.59, 0.38, 5.1], [10.1, 2.97, 1.68], [10.1, 12.86, 8.97], [2.78, 4.8, 11.29], [5.04, 4.25, 3.91], [13.91, 4.36, 6.32], [0.75, 4.14, 10.34], [6.1, 3.7, 0.62], [9.09, 0.6, 11.03], [6.49, 10.11, 1.67], [2.96, 2.03, 1.09], [7.07, 2.46, 13.56], [3.28, 10.02, 10.44], [12.37, 10.64, 10.84], [12.5, 8.76, 2.99], [11.52, 4.2, 3.12], [2.41, 2.07, 3.36], [2.15, 7.11, 7.93], [11.77, 11.19, 14.07]], "Sn": [[3.08, 9.5, 1.69], [11.3, 7.72, 13.94], [4.74, 2.72, 8.38], [11.88, 7.46, 6.32], [0.67, 2.56, 0.02], [2.58, 12.05, 4.43], [5.31, 14.01, 9.36], [11.23, 10.62, 8.5], [4.5, 6.52, 7.11], [0.45, 0.43, 3.08], [5.66, 9.92, 9.42], [1.26, 4.75, 7.85], [8.99, 3.05, 10.47], [8.07, 4.46, 2.11], [11.55, 0.11, 10.19]]}}, "density": {"method": "The volume that VASP's r²SCAN+rVV10 gave after the learned potential's quench.", "known_error": "It was about 4% under the measured density in 32 chalcogenide glasses and films.", "g_per_cm3": 4.47}, "thermal_conductivity": {"method": "Calculated by the harmonic theory of Allen and Feldman, in r²SCAN+rVV10 without spin, by our plane-wave PAW DFT code. That relaxed the cell's atoms again at its volume, to 0.003 eV/Å, and found its force constants by perturbation theory, at 300 eV and Γ. They were interpolated to 4×4×4 wavevectors. The long-ranged forces of the Born charges are left out in this cell, where the filled and empty levels at that k-point, which may be a defect's, lie within 0.5 eV, and the levels there are smeared by 0.05 eV. A mode's diffusivity sums its couplings to the others by the heat flux, and we gave that sum's delta function a Gaussian's standard deviation of 0.33 meV, which is four spacings of the lower half of the modes. The modes have Bose–Einstein statistics, and the structure is frozen at every temperature. Anharmonicity, the long free paths of sound waves, any electrons' heat and a film's interfaces are left out.", "known_error": "It usually reads low, and it failed its check on changes. For about 35 chalcogenide glasses and films at room temperature, it gave a median of about 0.75 of the measured value, and 0.6 to 1.15 for eight in ten. Most bulk selenides read about 0.7, as did Ge₂Sb₂Te₅, the best-measured film, while one laboratory's films and two Te-rich glasses mostly read high. It followed the changes among bulk Ge–Ga–Se glasses, but among like tellurides it did worse than assuming none. Other temperatures are unchecked, and many such glasses soften or crystallise below 600 K.", "at_300_k_w_per_m_k": 0.13, "along_x_y_and_z_at_300_k_w_per_m_k": [0.123, 0.143, 0.124], "by_temperature_w_per_m_k": {"100 K": 0.122, "150 K": 0.126, "200 K": 0.128, "250 K": 0.129, "300 K": 0.13, "400 K": 0.13, "500 K": 0.131, "600 K": 0.131}}, "run_times": ["r²SCAN+rVV10 relaxation, perturbation theory and Allen–Feldman sums in our DFT code (100 atoms): 957 s on 16 vCPUs (AMD EPYC)."]}